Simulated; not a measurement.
{"formula": "ErIrGe", "space_group": "Pnma", "property": "plasma frequency and Fermi velocity", "method": {"name": "r²SCAN", "program": "Our DFT code and BoltzTraP2 26.3.1", "known_error": "In our tests on 28 metals, its plasma frequencies missed the measured ones by 13% in the median and were mostly too high, most of all in the magnets Fe and FeSn, at 1.7 and 2.6 times the measured."}, "notes": ["BoltzTraP2 interpolated the bands from 168 irreducible k-points. The sums over the Fermi surface are at 300 K, without spin–orbit coupling. The plasma frequency is Drude's, unscreened. All electrons are taken to have one mean free path λ, which isn't calculated. Correlations that make electrons heavier are left out.", "The remaining notes are on the crystal's structure and ground state.", "Er is calculated as trivalent, with its 4f electrons held in the core, so their moment and levels are left out. Its PAW file is pslibrary's, regenerated with an added f projector that was set by agreement with VASP.", "The ground state's values with spin–orbit coupling are our DFT code's without it, plus the changes that VASP finds in r²SCAN, since our DFT code can't add it with our PAW files that hold 4f electrons in the core."], "values": {"plasma_frequency_eV": 2.64, "rms_fermi_velocity_1e5_m_per_s": 4.06, "resistivity_times_mean_free_path_1e-16_ohm_m2": 30.5, "lowest_plasma_frequency_eV": 2.11, "highest_plasma_frequency_eV": 2.91, "resistivity_times_mean_free_path_along_best_axis_1e-16_ohm_m2": 23.5, "resistivity_times_mean_free_path_along_worst_axis_1e-16_ohm_m2": 41.3}, "structure": {"cell": {"a": 6.787, "b": 4.258, "c": 7.554}, "sites": [["Er", "4c", 0.006, 0.25, 0.1921], ["Ir", "4c", 0.1603, 0.25, 0.5637], ["Ge", "4c", 0.2908, 0.25, 0.888]], "relaxed_in": "r²SCAN", "starting_structure": "a calculated one from the Materials Project"}, "ground_state": {"method": "r²SCAN", "program": "our DFT code", "energy_above_hull_meV_per_atom": 0, "magnetic_order_without_4f_moments": "none"}, "notes_on_the_results": {"notes": ["The plasma frequency is 2.91 eV along b, 2.84 along c and 2.11 along a, with a root mean square of 2.64. On their own k-mesh, these sums have 0.30 states per eV and atom at the Fermi level.", "The resistivity times λ is 23.5 × 10⁻¹⁶ Ω m² along b, 31.5 along c and 41.3 along a, with a harmonic mean of 30.5."]}, "run_times": {"this_property": ["Our DFT code, r²SCAN single point with band energies, 3 runs (12 atoms, 224 k-points): from 12 s (bands at 69 k-points) to 20 s (bands at 320 k-points) on 16 vCPUs (AMD EPYC), summing to 46 s.", "BoltzTraP2, band interpolation and Boltzmann transport, 2 runs (12 atoms, 6 bands): 3 s (168 irreducible k-points) and 4 s (69 irreducible k-points) on 4 vCPUs (AMD EPYC).", "Together these used 13 vCPU-minutes."]}}